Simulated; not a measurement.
{"formula": "Cs6Au4H", "space_group": "P4/mnc", "property": "plasma frequency and Fermi velocity", "method": {"name": "r²SCAN", "program": "The DFT code and BoltzTraP2 26.3.1", "known_error": "In our tests on 28 metals, its plasma frequencies missed the measured ones by 13% in the median and were mostly too high, most of all in the magnets Fe and FeSn, at 1.7 and 2.6 times the measured."}, "notes": ["BoltzTraP2 interpolated the bands from 420 irreducible k-points. The sums over the Fermi surface are at 300 K, without spin–orbit coupling. The plasma frequency is Drude's, unscreened. All electrons are taken to have one mean free path λ, which isn't calculated. Correlations that make electrons heavier are left out."], "structure": {"cell": {"a": 9.203, "c": 10.624}, "sites": [["Cs", "4e", 0, 0, 0.2694], ["Cs", "8h", 0.144, 0.3096, 0], ["Au", "8g", 0.1114, 0.6114, 0.25], ["H", "2a", 0, 0, 0]], "relaxed_in": "r²SCAN", "starting_structure": "a calculated one from the Alexandria database"}, "values": {"plasma_frequency_eV": 1.21, "rms_fermi_velocity_1e5_m_per_s": 2.07, "resistivity_times_mean_free_path_1e-16_ohm_m2": 73.5, "lowest_plasma_frequency_eV": 0.97, "highest_plasma_frequency_eV": 1.59, "resistivity_times_mean_free_path_along_best_axis_1e-16_ohm_m2": 44.4, "resistivity_times_mean_free_path_along_worst_axis_1e-16_ohm_m2": 109}, "ground_state": {"method": "r²SCAN", "program": "dft", "energy_above_hull_meV_per_atom": 8, "magnetic_order": "none"}, "notes_on_the_results": {"notes": ["The plasma frequency is 0.97 eV in the ab plane and 1.59 along c, with a root mean square of 1.21. On their own k-mesh, these sums have 0.54 states per eV and atom at the Fermi level.", "The resistivity times λ is 109 × 10⁻¹⁶ Ω m² in the ab plane and 44.4 along c, with a harmonic mean of 73.5.", "The remaining notes are on the crystal's structure and ground state.", "The ground state's Fermi level lies about 0.5 eV above a gap of about 1.5 eV, with 2 electrons between them for every 22 atoms."]}, "run_times": {"this_property": ["r²SCAN single point with band energies, 9 runs (22 atoms, 54 k-points): from 23 s (bands at 18 k-points) to 4.4 min (bands at 320 k-points) on 16 vCPUs (Intel Xeon), summing to 21 min.", "BoltzTraP2, band interpolation and Boltzmann transport, 5 runs (22 atoms): from 2 s (4 bands, 18 irreducible k-points) to 3 s (6 bands, 420 irreducible k-points) on 4 vCPUs (Intel Xeon), summing to 11 s.", "Together these used 5.5 vCPU-hours."]}}